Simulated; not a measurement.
{"formula": "ZrSi2", "space_group": "Cmcm", "property": "Raman spectrum", "method": {"name": "harmonic modes at Γ, from force constants by perturbation theory in r²SCAN", "program": "The DFT code, with our own scripts for the modes and their symmetries", "known_error": "In our tests on 8 metals, half of 23 measured Raman lines were met within 2.1%, but three were 13 to 15% off."}, "notes": ["The lines' areas aren't calculated.", "The k-points can move a metal's low modes far: in our tests a denser mesh raised one by half in one metal, and made a large imaginary one real in another."], "caution": "Some of these results are doubtful; see the notes after them.", "structure": {"cell": {"a": 3.684, "b": 14.891, "c": 3.666}, "sites": [["Zr", "4c", 0, 0.106, 0.25], ["Si", "4c", 0, 0.4484, 0.25], ["Si", "4c", 0, 0.7498, 0.25]], "relaxed_in": "r²SCAN", "starting_structure": "a measured one from the Crystallography Open Database"}, "values": {"lines_allowed_by_symmetry": 9, "strongest_line_cm-1": null, "strongest_line_percent_of_area": null, "strongest_line_efficiency_1e-9_per_cm_per_sr": null, "total_efficiency_1e-9_per_cm_per_sr": null, "lines": [{"frequency_cm-1": 154, "symmetry": "B3g", "kinetic_energy_and_motion": "Zr 94%"}, {"frequency_cm-1": 156, "symmetry": "B1g", "kinetic_energy_and_motion": "Zr 81%, Si 19%"}, {"frequency_cm-1": 213, "symmetry": "Ag", "kinetic_energy_and_motion": "Zr 100%"}, {"frequency_cm-1": 258, "symmetry": "B1g", "kinetic_energy_and_motion": "Si 99%; stretches Si–Si"}, {"frequency_cm-1": 271, "symmetry": "B3g", "kinetic_energy_and_motion": "Si 99%; stretches Si–Si"}, {"frequency_cm-1": 291, "symmetry": "Ag", "kinetic_energy_and_motion": "Si 100%"}, {"frequency_cm-1": 332, "symmetry": "B1g", "kinetic_energy_and_motion": "Si 82%, Zr 18%"}, {"frequency_cm-1": 339, "symmetry": "Ag", "kinetic_energy_and_motion": "Si 100%; stretches Si–Si"}, {"frequency_cm-1": 453, "symmetry": "B3g", "kinetic_energy_and_motion": "Si 95%; stretches Si–Si"}], "optical_modes_by_where_symmetry_allows_them": {"Raman": "3Ag + 3B1g + 3B3g", "infrared": "2B1u + 2B2u + 2B3u"}}, "ground_state": {"method": "r²SCAN", "program": "dft", "energy_above_hull_meV_per_atom": 0, "magnetic_order": "none"}, "notes_on_the_results": {"notes": ["In r²SCAN the crystal has no gap, so any laser would be in resonance.", "A separate calculation of its harmonic spectrum, by frozen waves, found no imaginary mode at its own wavevectors."]}, "run_times": {"this_property": ["r²SCAN DFPT Γ-point phonons with their ground state (6 atoms, 896 k-points): 5.4 min on 16 vCPUs (Intel Xeon)."]}}